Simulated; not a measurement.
{"material": "amorphous Ti₆₄Hf₁₄Nb₁₃Si₉ oxide", "family": "optical oxide films and glasses", "design": {"base": "Ti", "second": "Nb", "second_percent": 13, "third": "Si", "third_percent": 9, "fourth": "Hf", "fourth_percent": 14}, "nominal_atomic_percent": {"Hf": 4.57, "Nb": 4.24, "O": 67.37, "Si": 2.94, "Ti": 20.88}, "method": "One cell of this glass, which learned potentials quenched from the melt and DFT then relaxed. One cell's values scatter about the glass's. Springs kept the hot anions from pairing. So fast a quench leaves more disorder than a real glass has, and the composition may really crystallise or unmix. VASP then calculated the cells in r²SCAN+rVV10 at one k-point, without spin. A cell counts as relaxed if no force is over 0.15 eV/Å. A learned potential proposes how the ions follow a strain or a field, and directions in which it slides are pinned. That can leave one cell's modulus a fifth too high. The moduli are Voigt's averages, an upper bound. Neighbours are counted within 1.32 times the cation's usual distance to its three nearest anions, and their means are over the cations. The mean bond length averages each kind of bond's median. The formation energy is from the elements' crystals and molecules, whose runs had their own cutoff and k-meshes, with no correction. The electrons' responses are plain r²SCAN's. The spectrum is of independent electrons on a finer mesh, with the empty bands raised by HSE06's shift. Tauc's line is fitted where α is 30,000 to 200,000 per cm, and no gap is given where it ends well below the cells' lowest transitions. The index is at 633 nm, from ε∞ in a finite field, with that spectrum's dispersion.", "check_against_measurements": {"summary": "Against measurements on dense films and bulk glasses of oxides and oxynitrides, this method's mean error, and its root-mean-square error in a change, were: density 1% low and 5% (45 cases); Young's modulus 18% low and 21% (29 cases); index 1% high and 3% (34 cases); dielectric constant κ 3% low and 37% (76 cases); Tauc gap 13% low and 23% (31 cases, and 1 with no value). Over amorphous materials of all sorts, they were 1% high and 2% for 50 bond lengths, and 1% high and 13% for 53 coordination numbers. No formation energy or thermal conductivity was compared.", "properties": {"density": {"bar": "met", "least_change_taken_as_resolved": "12%"}, "Young's modulus": {"bar": "missed, with an error in a change of 21% (23% among films), against a bar of 11% and 64% for predicting no change", "least_change_taken_as_resolved": "26%"}, "refractive index": {"bar": "missed, with an error in a change of 4.1% among films, against a bar of 3.5% and 19% for predicting no change", "least_change_taken_as_resolved": "7%"}, "dielectric constant κ": {"bar": "missed, with an error in a change of 37% (45% among films), against a bar of 15% and 90% for predicting no change", "least_change_taken_as_resolved": "57%"}, "Tauc gap": {"bar": "missed, with an error in a change of 23%, against a bar of 9% and 39% for predicting no change", "least_change_taken_as_resolved": "26%"}, "mean bond length": {"bar": "missed, with an error in a change of 2.7% among films, against a bar of 2% and 22% for predicting no change", "least_change_taken_as_resolved": "4%"}, "mean coordination number": {"bar": "missed, with an error in a change of 13% (15% among films), against a bar of 10% and 69% for predicting no change", "least_change_taken_as_resolved": "17%"}}}, "atoms_in_the_cell": {"Hf": 5, "Nb": 4, "O": 68, "Si": 3, "Ti": 21}, "density_g_per_cm3": 4.829, "youngs_modulus_gpa": 118.53, "mean_coordination": 5.606, "mean_bond_length_angstrom": 1.958, "formation_energy_ev_per_atom": -3.271, "static_dielectric_constant": 23.969, "refractive_index": 2.276, "tauc_gap_ev": 4.175, "bulk_modulus_gpa": 109.871, "shear_modulus_gpa": 44.891, "electronic_dielectric_constant": 4.913, "hse06_gap_between_levels_at_gamma_ev": 3.9, "failures": [], "structure_from_the_learned_potential": {"cubic_cell_side_angstrom": 10.596, "positions_angstrom": {"Hf": [[0.983, 6.073, 10.331], [3.328, 4.758, 4.75], [9.242, 10.205, 7.008], [4.327, 1.008, 5.219], [6.119, 8.203, 8.424]], "Nb": [[6.448, 0.826, 8.332], [0.46, 9.644, 10.0], [4.104, 7.126, 0.694], [9.888, 2.355, 8.789]], "O": [[0.426, 10.342, 5.846], [3.474, 9.755, 5.811], [7.068, 7.033, 7.038], [2.67, 6.817, 4.126], [10.291, 8.658, 8.315], [4.862, 8.227, 4.365], [4.526, 8.44, 10.049], [1.828, 3.629, 5.764], [9.389, 9.008, 3.483], [10.098, 2.325, 6.727], [2.814, 2.211, 1.592], [5.905, 0.167, 4.08], [9.342, 8.24, 6.124], [7.929, 0.357, 1.864], [2.421, 6.229, 1.519], [5.753, 2.487, 1.814], [4.899, 10.117, 8.38], [0.974, 8.031, 0.206], [3.047, 6.292, 9.861], [4.395, 3.0, 5.084], [1.068, 3.027, 8.785], [5.203, 5.374, 5.384], [4.253, 3.975, 0.298], [9.989, 5.856, 6.541], [9.422, 9.782, 0.149], [8.793, 0.407, 4.947], [9.42, 2.019, 0.074], [3.741, 4.105, 8.156], [6.318, 3.792, 7.551], [4.136, 4.658, 2.792], [1.806, 4.042, 3.324], [7.316, 9.631, 7.485], [8.503, 6.533, 3.981], [10.483, 0.761, 2.233], [8.265, 1.262, 8.054], [1.363, 9.471, 3.244], [5.828, 2.159, 9.593], [10.103, 3.74, 4.497], [2.196, 9.632, 8.643], [8.474, 7.605, 1.521], [4.442, 0.201, 0.707], [9.592, 6.027, 9.969], [4.354, 7.67, 7.342], [1.191, 4.247, 0.537], [0.183, 6.939, 2.735], [1.263, 1.561, 4.018], [8.901, 5.072, 1.781], [3.329, 1.553, 9.369], [2.923, 5.984, 6.334], [1.782, 10.552, 0.514], [3.547, 0.303, 3.316], [7.022, 2.468, 4.8], [0.007, 0.455, 8.481], [6.748, 4.541, 3.259], [6.218, 8.978, 1.907], [7.963, 4.663, 5.644], [5.656, 1.232, 6.708], [6.846, 10.2, 9.943], [3.507, 8.445, 1.983], [9.057, 3.933, 8.283], [1.303, 6.279, 8.326], [2.741, 1.281, 6.727], [1.713, 8.209, 6.317], [8.608, 2.518, 2.676], [7.298, 7.654, 9.998], [5.611, 6.317, 1.301], [5.328, 6.011, 8.876], [6.907, 4.605, 10.548]], "Si": [[9.274, 7.497, 2.918], [1.021, 3.115, 4.446], [9.136, 1.428, 1.557]], "Ti": [[5.667, 4.23, 9.186], [8.552, 4.4, 3.33], [3.659, 10.244, 9.707], [4.601, 2.006, 0.551], [5.666, 4.396, 1.83], [2.653, 2.615, 8.047], [7.505, 1.144, 3.821], [2.034, 0.659, 2.302], [9.514, 4.004, 6.439], [3.552, 6.031, 8.068], [4.927, 9.428, 3.015], [8.354, 6.709, 5.906], [0.355, 7.361, 7.189], [10.454, 10.369, 3.979], [1.975, 10.109, 6.837], [1.865, 7.624, 2.764], [6.131, 3.918, 5.731], [7.579, 9.295, 0.664], [3.589, 7.8, 5.648], [8.107, 6.116, 0.273], [2.606, 4.096, 1.573]]}}, "structure_relaxed_by_dft": {"cubic_cell_side_angstrom": 10.578, "positions_angstrom": {"Hf": [[0.989, 6.077, 10.335], [3.295, 4.77, 4.748], [9.224, 10.167, 6.989], [4.288, 1.02, 5.212], [6.097, 8.183, 8.396]], "Nb": [[6.444, 0.816, 8.303], [0.465, 9.632, 9.988], [4.148, 7.094, 0.697], [9.882, 2.337, 8.776]], "O": [[0.434, 10.319, 5.833], [3.45, 9.748, 5.806], [7.059, 7.019, 7.019], [2.659, 6.826, 4.109], [10.27, 8.634, 8.313], [4.844, 8.236, 4.343], [4.54, 8.435, 10.048], [1.819, 3.63, 5.759], [9.384, 8.976, 3.473], [10.116, 2.326, 6.714], [2.829, 2.213, 1.596], [5.878, 0.184, 4.073], [9.348, 8.22, 6.104], [7.913, 0.329, 1.877], [2.458, 6.216, 1.515], [5.78, 2.494, 1.791], [4.883, 10.096, 8.358], [0.976, 8.029, 0.246], [3.045, 6.32, 9.852], [4.403, 3.021, 5.052], [1.069, 3.03, 8.782], [5.15, 5.435, 5.363], [4.25, 3.987, 0.326], [9.976, 5.836, 6.527], [9.4, 9.772, 0.145], [8.78, 0.367, 4.959], [9.402, 1.999, 0.074], [3.736, 4.103, 8.164], [6.296, 3.823, 7.456], [4.14, 4.659, 2.799], [1.802, 4.033, 3.319], [7.298, 9.606, 7.465], [8.492, 6.508, 3.962], [10.475, 0.765, 2.235], [8.27, 1.248, 8.027], [1.366, 9.439, 3.229], [5.81, 2.184, 9.544], [10.072, 3.731, 4.485], [2.208, 9.583, 8.665], [8.46, 7.588, 1.501], [4.432, 0.216, 0.731], [9.582, 6.015, 9.966], [4.331, 7.669, 7.333], [1.189, 4.25, 0.552], [0.182, 6.886, 2.686], [1.275, 1.553, 4.019], [8.739, 5.035, 1.794], [3.325, 1.55, 9.366], [2.877, 5.99, 6.328], [1.776, 10.554, 0.516], [3.534, 0.304, 3.315], [7.068, 2.436, 4.849], [0.052, 0.446, 8.442], [6.666, 4.47, 3.398], [6.187, 8.948, 1.873], [7.965, 4.678, 5.609], [5.63, 1.211, 6.688], [6.825, 10.206, 9.92], [3.513, 8.424, 1.96], [9.022, 3.913, 8.269], [1.299, 6.249, 8.328], [2.733, 1.284, 6.722], [1.708, 8.205, 6.33], [8.572, 2.499, 2.68], [7.277, 7.654, 9.972], [5.669, 6.277, 1.306], [5.303, 6.023, 8.865], [6.918, 4.596, 10.445]], "Si": [[9.264, 7.472, 2.895], [1.011, 3.108, 4.44], [9.114, 1.408, 1.56]], "Ti": [[5.683, 4.221, 9.104], [8.489, 4.364, 3.37], [3.673, 10.197, 9.711], [4.61, 2.018, 0.534], [5.675, 4.394, 1.865], [2.66, 2.609, 8.05], [7.497, 1.115, 3.838], [2.027, 0.678, 2.291], [9.491, 3.986, 6.444], [3.524, 6.034, 8.057], [4.917, 9.439, 2.992], [8.345, 6.698, 5.885], [0.357, 7.333, 7.188], [10.453, 10.334, 3.983], [1.96, 10.096, 6.862], [1.859, 7.62, 2.731], [6.12, 3.975, 5.613], [7.563, 9.264, 0.648], [3.58, 7.796, 5.627], [8.071, 6.098, 0.254], [2.62, 4.093, 1.572]]}}, "run_times": ["melt and quench on the learned potential PET-MAD-S 1.6 (with VASP's single points, to correct its pressure), 6 runs (98 to 101 atoms): 6,275 to 7,151 s each on 4 vCPUs (AMD EPYC).", "r²SCAN+rVV10 relaxation in VASP, 6 runs (98 to 101 atoms): 391 to 2,294 s each on 16 vCPUs (AMD EPYC, Intel Xeon).", "r²SCAN response to a field in VASP, 4 runs (98 to 101 atoms): 1,333 to 2,339 s each on 16 vCPUs (AMD EPYC, Intel Xeon).", "r²SCAN+rVV10 force constants in VASP, 4 runs (98 to 101 atoms): 576 to 2,647 s each on 16 vCPUs (AMD EPYC, Intel Xeon).", "r²SCAN+rVV10 elastic constants in VASP, 6 runs (98 to 101 atoms): 1,126 to 2,104 s each on 16 vCPUs (AMD EPYC, Intel Xeon).", "HSE06 levels in VASP, 4 runs (98 to 101 atoms): 230 to 402 s each on 16 vCPUs (AMD EPYC, Intel Xeon).", "r²SCAN optical spectrum in VASP, 4 runs (98 to 101 atoms): 640 to 1,251 s each on 16 vCPUs (AMD EPYC, Intel Xeon)."]}